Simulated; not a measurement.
{"formula": "Cs2Rb3H5", "space_group": "C2/m", "property": "orbital make-up of the electronic states", "method": {"name": "r²SCAN+rVV10, with Löwdin's projections of the states", "program": "our DFT code", "known_error": "In our tests on 61 crystals, our DFT code and VASP agreed within 0.05 eV on a centre and 1 point on a share nine times in ten, but another choice of orbitals often changes a share by 10 to 60% of itself, and typically moves a centre by 0.1 eV, or by 0.3 for an early metal's d and 0.7 for a metal's p."}, "notes": ["Our DFT code projects the states on free atoms' orbitals, made orthogonal by Löwdin's method, and our own script averages over energy, so counts and shares are approximate.", "A shell's centre is the mean energy of the middle 80% of its filled states, over all its element's atoms, and its marks are the means around their 10% and 90% points. Its count includes its share of the bonds, so a formally empty shell has one too.", "Energies are from the valence-band top, and states are counted down to −12 eV, or −17 for Cs 5p and Rb 4p. A shell may have gaps between its marks, so its centre is a mean and needn't be a level. Weight in a distant band can pull a mark far out, and the centre too.", "The shares of the highest filled and the lowest empty state are means over any states that are degenerate with them. Those within 0.3 eV can differ, since a flatter band nearby can outweigh that state.", "The empty d shell of Cs isn't projected on, so the other atoms' shares take in part of that weight.", "These states are calculated without spin–orbit coupling, which would split Cs 5p and Rb 4p.", "The remaining notes are on the crystal's structure and ground state.", "The gap in r²SCAN+rVV10 is typically 20 to 30% too narrow, by our tests."], "caution": "Some of these results are doubtful; see the notes after them.", "structure": {"cell": {"a": 15.193, "b": 4.232, "c": 10.94, "beta": 125.78}, "sites": [["Cs", "4i", 0.1761, 0, 0.7713], ["Rb", "2a", 0, 0, 0], ["Rb", "4i", 0.3877, 0, 0.6233], ["H", "2d", 0, 0.5, 0.5], ["H", "4i", 0.2004, 0, 0.3089], ["H", "4i", 0.4059, 0, 0.0871]], "relaxed_in": "r²SCAN+rVV10", "starting_structure": "a calculated one from the Alexandria database"}, "values": {"filled_shells": {"Cs 5p": {"electrons_per_atom": 6.0, "centre_eV": -8.21, "lower_mark_eV": -8.5, "upper_mark_eV": -8.0}, "Rb 4p": {"electrons_per_atom": 6.0, "centre_eV": -10.64, "lower_mark_eV": -10.9, "upper_mark_eV": -10.4}, "H 1s": {"electrons_per_atom": 1.6, "centre_eV": -0.49, "lower_mark_eV": -1.0, "upper_mark_eV": -0.2}}, "shares_within_0.3_eV_of_the_valence_band_top_percent": {"H 1s": 88, "the rest": 12}, "shares_within_0.3_eV_of_the_conduction_band_bottom_percent": {"H 1s": 4, "the rest": 96}, "shares_of_the_highest_filled_state_percent": {"H 1s": 92, "the rest": 8}, "shares_of_the_lowest_empty_state_percent": {"H 1s": 1, "the rest": 99}}, "ground_state": {"method": "r²SCAN+rVV10", "program": "our DFT code", "energy_above_hull_meV_per_atom": 27, "magnetic_order": "none"}, "notes_on_the_results": {"notes": ["The highest energy at which Cs 5p holds most of the states is −7.83 eV, and the next band begins 6.05 eV above that. The highest energy at which Rb 4p holds most of the states is −10.38 eV, and the next band begins 1.75 eV above that.", "The rest of the states lies in shells that aren't named, such as most elements' outer s, or in no orbital, as between the atoms. At the conduction-band bottom it is so large that the named shells are a poor description. Most metals' empty p shells aren't projected on, so their neighbours' counts and shares take in part of that weight."]}, "run_times": {"this_property": ["Our DFT code, r²SCAN+rVV10 single point with density of states (10 atoms, 7×7×7 k-mesh, 14×14×14 k-mesh for the density of states): 60 s on 16 vCPUs (Intel Xeon)."]}}